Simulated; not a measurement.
{"formula": "Bi2O2(TeO3)", "space_group": "Aem2", "property": "band gap", "method": {"name": "HSE06, without phonons or spin–orbit coupling, but for the values that name the coupling", "program": "dft", "known_error": "In our tests on 150 semiconductors to which it gave 1 to 4 eV, HSE06 missed the measured gap by 0.3 eV on average, and was up to about 1 eV too narrow in ionic ones."}, "notes": ["The change that spin–orbit coupling makes to the gap is from HSE06 made self-consistent with it.", "In our tests on 16 gaps under 4 eV, HSE06 with the coupling was 0.2 eV narrower than measured on average, and it can be 1 eV narrower in an ionic crystal.", "Coordinates of k are in the reciprocal axes of the conventional cell."], "structure": {"cell": {"a": 11.542, "b": 16.442, "c": 5.497}, "sites": [["Bi", "4c", 0.1208, 0.25, 0], ["Bi", "4c", 0.3763, 0.25, 0.4822], ["Bi", "8d", 0.1088, 0.085, 0.4682], ["Te", "8d", 0.3685, 0.0797, 0.9602], ["O", "4a", 0, 0, 0.2671], ["O", "4c", 0.2095, 0.25, 0.3492], ["O", "8d", 0.0186, 0.1606, 0.1884], ["O", "8d", 0.2349, 0.0454, 0.1216], ["O", "8d", 0.2965, 0.1593, 0.7682], ["O", "8d", 0.4336, 0.1449, 0.2061]], "relaxed_in": "r²SCAN+rVV10", "starting_structure": "a measured one from the Crystallography Open Database"}, "values": {"band_gap_eV": 3.14, "gap_type": "direct", "valence_top_at": "zone-boundary point k = (0.5, 1, 0)", "conduction_bottom_at": "zone-boundary point k = (0.5, 1, 0)", "least_direct_gap_eV": 3.14, "band_gap_with_spin_orbit_eV": 3.07, "least_direct_gap_with_spin_orbit_eV": 3.07}, "measured": ["Measured: band gap 3.21 eV."], "ground_state": {"method": "r²SCAN+rVV10", "program": "dft", "energy_above_hull_meV_per_atom": 0, "band_gap_eV": 2.48, "band_gap_with_spin_orbit_eV": 2.41, "magnetic_order": "none"}, "run_times": {"this_property": ["HSE06 single point with band energies (32 atoms, 24 k-points, bands at 1 k-point): 53 s on 32 vCPUs (AMD EPYC).", "HSE06 single point (32 atoms, 6 k-points): 22 s on 16 vCPUs (AMD EPYC).", "HSE06+SOC single point (32 atoms, 6 k-points): 93 s on 32 vCPUs (AMD EPYC).", "Together these used 84 vCPU-minutes."]}}